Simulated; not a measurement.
{"formula": "Dy3Cu4Ge4", "space_group": "Immm", "property": "Bader charges", "method": {"name": "r²SCAN, with Bader's analysis of the density", "program": "our DFT code", "known_error": "In our tests on ten compounds of lanthanides with 4f in the core, our DFT code's charge on the lanthanide was 0.03 to 0.08 e higher than VASP's, and no other element's differed by more."}, "notes": ["Sites are numbered by element in the order of the structure's list, and are given only where an element's atoms differ by 0.05 e or more.", "A Bader charge is not an oxidation state: in a salt it's usually smaller, and in an alloy it also counts how the atoms share the space.", "Our own script averages the atoms' charges, and gives any maximum of the density on a bond between two like atoms of a non-metal or metalloid to those atoms.", "Electrons between the atoms, as in an electride, count as an atom's unless the density has a maximum there.", "The remaining notes are on the crystal's structure and ground state.", "Dy is calculated as trivalent, with its 4f electrons held in the core, so their moment and levels are left out. Its PAW file is pslibrary's, regenerated with an added f projector that was set by agreement with VASP."], "structure": {"cell": {"a": 4.172, "b": 6.606, "c": 13.844}, "sites": [["Dy", "2a", 0, 0, 0], ["Dy", "4j", 0.5, 0, 0.3692], ["Cu", "8l", 0, 0.3111, 0.3313], ["Ge", "4h", 0, 0.1909, 0.5], ["Ge", "4i", 0, 0, 0.2167]], "relaxed_in": "r²SCAN", "starting_structure": "a measured one from the Crystallography Open Database"}, "values": {"mean_charges_e": {"Dy": 1.56, "Cu": -0.23, "Ge": -0.94}, "charges_of_unlike_sites_e": {"Ge1": -1.11, "Ge2": -0.77}, "mean_basin_volumes_Å3": {"Dy": 16.3, "Cu": 14.4, "Ge": 21.1}}, "ground_state": {"method": "r²SCAN", "program": "our DFT code", "energy_above_hull_meV_per_atom": 0, "magnetic_order_without_4f_moments": "none"}, "run_times": {"this_property": ["Our DFT code, r²SCAN single point with Bader charges (11 atoms, 480 k-points): 58 s on 4 vCPUs (AMD EPYC)."]}}